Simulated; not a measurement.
{"formula": "Ba2ZnSi2S7", "space_group": "C2/c", "property": "electric field gradients and quadrupole couplings", "method": {"name": "r²SCAN+rVV10", "program": "dft", "known_error": "In our tests on 74 crystals, 83 quadrupole couplings of various elements lay typically 10% from the measured ones, and within 25% four times in five, though small ones can be far off."}, "notes": ["The gradients are for atoms at rest. Vzz is the tensor's principal value of largest size. A coupling is the size of eQVzz/h, for the isotope's tabulated quadrupole moment Q (Stone, IAEA, INDC(NDS)-0833, 2021). A site's number counts its element's sites in the structure's order.", "The remaining notes are on the crystal's structure and ground state.", "The gap in r²SCAN+rVV10 is typically 20 to 30% too narrow, by our tests."], "caution": "Some of these results are doubtful; see the notes after them.", "values": {"sites": {"Ba": {"Vzz_1e21_V_per_m2": 6.73, "asymmetry": 0.08, "isotope": "137Ba", "quadrupole_coupling_size_MHz": 38.4, "highest_NQR_line_MHz": 19.2}, "Zn": {"Vzz_1e21_V_per_m2": 2.56, "asymmetry": 0.5, "Vzz_axis": "at 64° to its shortest bond (to S)", "isotope": "67Zn", "quadrupole_coupling_size_MHz": 7.54, "highest_NQR_line_MHz": 2.17}, "Si": {"Vzz_1e21_V_per_m2": 3.32, "asymmetry": 0.64}, "S1": {"Vzz_1e21_V_per_m2": 10.6, "asymmetry": 0.87, "isotope": "33S", "quadrupole_coupling_size_MHz": 17.7, "highest_NQR_line_MHz": 9.91}, "S2": {"Vzz_1e21_V_per_m2": 9.95, "asymmetry": 0.68, "isotope": "33S", "quadrupole_coupling_size_MHz": 16.7, "highest_NQR_line_MHz": 8.97}, "S3": {"Vzz_1e21_V_per_m2": 11.6, "asymmetry": 0.02, "isotope": "33S", "quadrupole_coupling_size_MHz": 19.5, "highest_NQR_line_MHz": 9.75}, "S4": {"Vzz_1e21_V_per_m2": 9.62, "asymmetry": 0.74, "isotope": "33S", "quadrupole_coupling_size_MHz": 16.2, "highest_NQR_line_MHz": 8.77}}}, "structure": {"cell": {"a": 10.141, "b": 12.705, "c": 10.111, "beta": 112.51}, "sites": [["Ba", "8f", 0.2281, 0.0471, 0.4706], ["Zn", "4e", 0, 0.744, 0.25], ["Si", "8f", 0.1163, 0.2892, 0.1341], ["S", "4e", 0, 0.369, 0.25], ["S", "8f", 0.0241, 0.3694, 0.9356], ["S", "8f", 0.107, 0.1264, 0.1351], ["S", "8f", 0.1795, 0.143, 0.751]], "relaxed_in": "r²SCAN+rVV10", "starting_structure": "a guess, made by putting other elements into another crystal's structure, and relaxing or resizing it with learned potentials"}, "ground_state": {"method": "r²SCAN+rVV10", "program": "dft", "energy_above_hull_meV_per_atom": 12, "magnetic_order": "none"}, "notes_on_the_results": {"notes": ["Where the asymmetry is near 1, Vzz's sign and axis say little."]}, "run_times": {"this_property": ["r²SCAN+rVV10 single point with electric field gradients (24 atoms, 84 k-points): 16 s on 16 vCPUs (AMD EPYC)."]}}